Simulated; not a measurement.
{"formula": "Sc4Bi3Sb", "space_group": "P2/c", "property": "plasma frequency and Fermi velocity", "method": {"name": "r²SCAN+rVV10", "program": "The DFT code and BoltzTraP2 26.3.1", "known_error": "In our tests on 28 metals, its plasma frequencies missed the measured ones by 13% in the median and were mostly too high, most of all in the magnets Fe and FeSn, at 1.7 and 2.6 times the measured."}, "notes": ["The sums over the Fermi surface are at 300 K, without spin–orbit coupling. The plasma frequency is Drude's, unscreened. All electrons are taken to have one mean free path λ, which isn't calculated. Correlations that make electrons heavier are left out."], "caution": "Some of these results are doubtful; see the notes after them.", "structure": {"cell": {"a": 7.294, "b": 8.41, "c": 7.292, "beta": 109.47}, "sites": [["Sc", "4g", 0.2519, 0.1278, 0.0027], ["Sc", "4g", 0.2549, 0.3777, 0.4996], ["Bi", "2e", 0, 0.1251, 0.25], ["Bi", "2e", 0, 0.6249, 0.25], ["Bi", "2f", 0.5, 0.8749, 0.25], ["Sb", "2f", 0.5, 0.3752, 0.25]], "relaxed_in": "r²SCAN+rVV10", "starting_structure": "a calculated one from the Alexandria database"}, "values": {"plasma_frequency_eV": 2.45, "rms_fermi_velocity_1e5_m_per_s": 6.28, "resistivity_times_mean_free_path_1e-16_ohm_m2": 53.6, "lowest_plasma_frequency_eV": 2.39, "highest_plasma_frequency_eV": 2.56, "resistivity_times_mean_free_path_along_best_axis_1e-16_ohm_m2": 49.4, "resistivity_times_mean_free_path_along_worst_axis_1e-16_ohm_m2": 56.0}, "ground_state": {"method": "r²SCAN+rVV10", "program": "dft", "energy_above_hull_meV_per_atom": 7, "magnetic_order": "none"}, "notes_on_the_results": {"notes": ["The plasma frequency is 2.56 eV along [10−1], 2.39 along [101] and 2.39 along b, with a root mean square of 2.45. On their own k-mesh, these sums have 0.15 states per eV and atom at the Fermi level.", "The resistivity times λ is 49.4 × 10⁻¹⁶ Ω m² along [10−1], 55.9 along [101] and 56.0 along b, with a harmonic mean of 53.6.", "A check of the slopes at some points suggests that the interpolation makes the plasma frequency about 3% too low."]}, "run_times": {"this_property": ["r²SCAN+rVV10 single point with band energies, 31 runs (16 atoms, 120 k-points): from 18 s (bands at 63 k-points) to 5.8 min (bands at 1,402 k-points) on 16 vCPUs, summing to 55 min.", "BoltzTraP2, band interpolation and Boltzmann transport, 5 runs (16 atoms, 7 bands): from 3 s (63 irreducible k-points) to 41 s (2,916 irreducible k-points) on 4 vCPUs (Intel Xeon), summing to 60 s.", "BoltzTraP2, band interpolation and Boltzmann transport, 2 runs (16 atoms, 7 bands): 3.1 min (8,245 irreducible k-points) and 15 min (16,822 irreducible k-points) on 32 vCPUs (Intel Xeon).", "Together these used 24 vCPU-hours."]}}